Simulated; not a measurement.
{"formula": "Lu", "space_group": "P6_3/mmc", "property": "the elastic constants, and the bulk, shear and Young's moduli", "method": {"name": "small strains, starting from the crystal as relaxed in LAK", "program": "VASP 6.6.1", "run_in": "LAK", "as_run": ["VASP strained the relaxed crystal, in LAK."], "in_general": "The cell is strained slightly along each independent direction, its atoms are relaxed, and the elastic constants are read from the stresses, in the ground state's own method and magnetic order. The moduli are Hill's means for a dense polycrystal at 0 K. They say how a perfect crystal gives at first, and nothing of when it yields or breaks. Our DFT code, VASP or ABINIT gives the forces and stresses, and our own scripts fit the constants to them. Outside our DFT code they also relax the atoms, and they correct VASP's stress for its cutoff."}, "notes": ["VASP strained the relaxed crystal, in LAK."], "caution": "Some of these results are doubtful; see the notes after them.", "values": {"bulk_modulus_in_GPa": null, "shear_modulus_in_GPa": null, "Young's_modulus_in_GPa": null}, "structure": {"cell": {"a": 3.52, "c": 5.695}, "sites": [["Lu", "2c", "1/3", "2/3", 0.25]], "relaxed_in": "LAK", "starting_structure": "a measured one from the Crystallography Open Database"}, "notes_on_the_results": {"notes": ["Stiffness: no reliable result. A strained cell lies 0.8 meV per atom lower than it would if its stress were linear in the strain, so the stresses give no reliable elastic constants. That can happen where a strain lets an open shell's orbitals or spins settle into another state, or where the crystal is near an instability.", "A linear fit to the stresses all the same gives, in GPa, C₁₁ = 105, C₁₂ = 36.7, C₁₃ = 15.5, C₃₃ = 112, C₄₄ = 34.7 (atoms relaxed under strains of about 2%, x along a and y in the plane of a and b). Hill's mean of those gives a bulk modulus of 50.7 GPa and a shear modulus of 37.2 GPa. These numbers may be far off, and don't count as results."]}, "run_times": {"this_calculation": ["The learned potential PET-OMat, finite-difference Hessian to precondition DFT's relaxation, 5 runs (2 atoms): 1 to 9 s each on 4 vCPUs (Intel Xeon), summing to 20 s.", "VASP, LAK relaxation in a fixed cell for the elastic constants, 3 runs (2 atoms, 7,935 k-points, spin-polarised, 1 step): 8.4 to 9.9 min each on 16 vCPUs (Intel Xeon), summing to 28 min.", "VASP, LAK relaxation in a fixed cell for the elastic constants, 2 runs (2 atoms, 7,935 k-points, spin-polarised): 82 min (3 steps) and 1.7 h (5 steps) on 32 vCPUs (Intel Xeon).", "Together these used 105 vCPU-hours."]}}